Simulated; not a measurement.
{"material": "Pnma Nb₂C(100) on P6/mmm ZrB₂(10-11)", "family": "joints between two conductors", "design": {"substrate": "ZrB2", "film": "Nb2C", "fit": 1}, "method": "One abrupt interface between two stoichiometric slabs in vacuum, at 0 K, with the film strained to the substrate. Indices are on the axes of each space group's standard setting. Each crystal was relaxed beforehand in r²SCAN+rVV10 in VASP. The learned potential PET-MAD ranked its faces and endings, and with D3 chose the arrangement, and but for magnetic metals and some other magnets set the film's thinning and inner displacements and each slab's far face, which DFT holds as they are. r²SCAN+rVV10 in our DFT code (PAW, 480 eV, dipole correction) relaxed up to 6 Å on each side of the interface, and the same atoms of each slab alone, for up to three pairs of endings. The values are those of the pair with the highest work of separation less the cost of its two cuts, which is the potential's less what the bare slabs gain in DFT.", "check_against_measurements": {"summary": "The works were compared with published values for 30 pairs. The 6 pairs of solid elements, whose values rest on estimated surface energies, were 0.27 J/m² off (root mean square), but the 24 of a metal on a carbide, nitride or boride, mostly measured as liquid drops and then raised by 28% (the median by which the solid metals' calculated surface energies exceed their liquids' measured surface tensions), were 1.3 J/m² too high on average, and their differences hardly beat predicting none (1.15 against 1.26 J/m²). The work functions of 41 faces, nearly all of elements, were 0.31 eV off, and 0.11 eV too low on average. Works between other compounds, and the distance, are unchecked. About a fifth of the library was added after this comparison: most of its magnets, ordered alloys and semimetals, every crystal of over 24 atoms, and those with Pr, Nd or a noble gas.", "properties": {"work of separation": {"bar": "missed, with an error in a change of 1.18 J/m², against a bar of 0.45 and 1.44 for predicting no change", "least_change_taken_as_resolved": "1.45 J/m²"}, "contact potential": {"bar": "missed, with an error in a change of 0.41 eV, against a bar of 0.30 and 0.82 for predicting no change", "least_change_taken_as_resolved": "0.45 eV"}}}, "warnings": ["Nothing tests how far the two crystals would react in time, or whether this interface could be grown. Other faces, endings or oxygen contents can give very different values."], "substrate": {"formula": "ZrB2", "space_group": "P6/mmm", "lattice_lengths_A": [3.165, 3.165, 3.547], "face": "(10-11)", "cells_in_the_ending": 1, "outer_planes_before_relaxing": "B, Zr at 0.4 Å, B at 0.7 Å, B at 2.2 Å", "on_the_relaxed_bare_face": "each element's outermost atom lies at a depth of 0.0 Å for B and 0.2 Å for Zr", "bare_work_function_eV": 4.16}, "film": {"formula": "Nb2C", "space_group": "Pnma", "lattice_lengths_A": [10.951, 3.088, 4.964], "face": "(100)", "cells_in_the_ending": 1, "outer_planes_before_relaxing": "Nb, C at 0.9 Å, Nb at 1.7 Å, Nb at 2.7 Å", "on_the_relaxed_bare_face": "each element's outermost atom lies at a depth of 0.0 Å for Nb and 0.7 Å for C", "note": "The lattice lengths are the unstrained crystal's, and the bare levels the strained film's.", "bare_work_function_eV": 3.51}, "fit": "6 cells of Nb₂C(100) on 6 of ZrB₂(10-11), with [010] along [10-1-2], in 85.1 Å² and 216 atoms; the film is strained by −3.2% and −4.4% in the plane and +2.9% along its normal", "values": {"work_of_separation_J_per_m2": 3.09, "shortest_distance_across_A": 2.2, "contact_potential_eV": -0.65}, "standard_errors": {"work_of_separation_J_per_m2": 0.01, "shortest_distance_across_A": 0.05}, "definitions": {"work_of_separation_J_per_m2": "The energy to part the interface into two relaxed slabs, with the film still strained.", "shortest_distance_across_A": "The shortest distance between an atom of the substrate and one of the film.", "contact_potential_eV": "The film's work function less the substrate's, on the bare faces that join.", "standard_errors": "Rough allowances for tied endings, a field in a slab, charge in r²SCAN's bands or a semimetal's gap on the k-mesh. They aren't statistical, and leave out the method's own error."}, "search": ["the learned potential PET-MAD, with D3's dispersion, relaxed 30 placings of 2 pairs of endings, and has a work of separation of 3.41 J/m² for this one", "ZrB₂ ends, before relaxing and in one cell of its face, in B, Zr at 0.4 Å, B at 0.7 Å, B at 2.2 Å", "Nb₂C ends, before relaxing and in one cell of its face, in Nb, C at 0.9 Å, Nb at 1.7 Å, Nb at 2.7 Å"], "other_endings": ["in the same DFT with Nb₂C ending in another arrangement of the same planes, which ranks 0.12 J/m² behind: contact potential −0.65 eV and work of separation 3.11 J/m², with a bare work function of 3.50 eV for Nb₂C and Nb–B nearest across (its joined cell's furthest atom, of Nb, moved 0.49 Å)", "another pair of endings ties with the first, in this ranking or in the potential's alone, so its values could have come first"], "bonding": "shortest distance across 2.20 Å (Nb–B, the film's atom first); contacts within 1.17 times their covalent radii and 0.7 Å of both atoms' shortest: Nb–B 10.6 per nm² at 2.20–2.75 Å, Nb–Zr 7.0 per nm² at 2.70–3.03 Å, C–Zr 1.2 per nm² at 2.84 Å", "structure": {"cell_A": [[0.0, 8.965, 0.0], [-9.494, 0.0, 0.0], [0.0, 0.0, 43.2]], "symbols": "B Zr B B Zr B B Zr B B Zr B B Zr B B Zr B B Zr B B Zr B B Zr B B Zr B B Zr B B Zr B B Zr B B Zr B B Zr B B Zr B B Zr B B Zr B B Zr B B Zr B B Zr B B Zr B B Zr B B Zr B B Zr B B Zr B B Zr B B Zr B B Zr B B Zr B B Zr B B Zr B B Zr B B Zr B B Zr B B Zr B Nb C Nb Nb C Nb Nb C Nb Nb C Nb Nb C Nb Nb C Nb Nb C Nb Nb C Nb Nb C Nb Nb C Nb Nb C Nb Nb C Nb Nb C Nb Nb C Nb Nb C Nb Nb C Nb Nb C Nb Nb C Nb Nb C Nb Nb C Nb Nb C Nb Nb C Nb Nb C Nb Nb C Nb Nb C Nb Nb C Nb Nb C Nb Nb C Nb Nb C Nb Nb C Nb Nb C Nb Nb C Nb Nb C Nb Nb C Nb Nb C Nb Nb C Nb", "substrate_atoms": 108, "positions_from_the_learned_potential_A": [[-6.33, 2.47, 7.17], [-4.75, 0.57, 7.41], [-4.75, 3.08, 7.64], [-4.75, 4.23, 9.19], [-6.33, 2.26, 9.59], [-4.75, 0.31, 9.9], [-4.75, 1.42, 11.37], [-4.75, 3.95, 11.72], [-6.33, 1.98, 12.08], [-6.33, 3.09, 13.53], [-4.75, 1.12, 13.88], [-4.75, 3.65, 14.23], [-6.33, 0.26, 15.72], [-6.33, 2.8, 16.01], [-4.76, 0.81, 16.43], [-4.75, 1.97, 17.82], [-6.35, 0.07, 18.34], [-6.31, 2.55, 18.44], [-7.91, 6.95, 7.17], [-6.33, 5.05, 7.41], [-6.33, 7.56, 7.64], [-6.33, 8.71, 9.19], [-7.91, 6.75, 9.59], [-6.33, 4.79, 9.9], [-6.33, 5.9, 11.37], [-6.33, 8.43, 11.72], [-7.91, 6.46, 12.08], [-7.91, 7.58, 13.53], [-6.33, 5.61, 13.88], [-6.33, 8.12, 14.26], [-7.91, 4.76, 15.7], [-7.91, 7.28, 16.06], [-6.35, 5.35, 16.4], [-6.33, 6.48, 17.95], [-7.86, 4.51, 18.2], [-7.96, 7.02, 18.61], [-3.16, 2.47, 7.17], [-1.58, 0.57, 7.41], [-1.58, 3.08, 7.64], [-1.58, 4.23, 9.19], [-3.16, 2.26, 9.59], [-1.58, 0.31, 9.9], [-1.58, 1.42, 11.37], [-1.58, 3.95, 11.72], [-3.16, 1.98, 12.08], [-3.16, 3.09, 13.53], [-1.59, 1.12, 13.87], [-1.58, 3.65, 14.24], [-3.17, 0.26, 15.7], [-3.16, 2.8, 16.01], [-1.6, 0.85, 16.38], [-1.59, 1.99, 17.82], [-3.13, 0.07, 18.2], [-3.17, 2.53, 18.43], [-4.75, 6.95, 7.17], [-3.16, 5.05, 7.41], [-3.16, 7.56, 7.64], [-3.16, 8.71, 9.19], [-4.75, 6.75, 9.59], [-3.16, 4.79, 9.9], [-3.16, 5.9, 11.37], [-3.16, 8.43, 11.72], [-4.75, 6.46, 12.08], [-4.75, 7.58, 13.53], [-3.16, 5.61, 13.88], [-3.17, 8.12, 14.25], [-4.75, 4.78, 15.66], [-4.74, 7.28, 16.08], [-3.15, 5.32, 16.41], [-3.15, 6.44, 17.98], [-4.76, 4.48, 18.04], [-4.73, 7.0, 18.6], [-9.49, 2.47, 7.17], [-7.91, 0.57, 7.41], [-7.91, 3.08, 7.64], [-7.91, 4.23, 9.19], [-0.0, 2.26, 9.59], [-7.91, 0.31, 9.9], [-7.91, 1.42, 11.37], [-7.91, 3.95, 11.72], [-9.49, 1.98, 12.08], [-0.0, 3.09, 13.53], [-7.9, 1.12, 13.88], [-7.91, 3.65, 14.23], [-9.49, 0.28, 15.68], [-9.49, 2.8, 16.0], [-7.89, 0.83, 16.41], [-7.9, 2.0, 17.88], [-0.02, 0.05, 18.11], [-0.02, 2.57, 18.31], [-1.58, 6.95, 7.17], [-9.49, 5.05, 7.41], [-9.49, 7.56, 7.64], [-9.49, 8.71, 9.19], [-1.58, 6.75, 9.59], [-0.0, 4.79, 9.9], [-9.49, 5.9, 11.37], [-9.49, 8.43, 11.72], [-1.58, 6.46, 12.08], [-1.58, 7.58, 13.53], [-0.0, 5.61, 13.89], [-9.49, 8.12, 14.25], [-1.58, 4.76, 15.72], [-1.58, 7.27, 16.04], [-0.01, 5.29, 16.43], [-0.01, 6.41, 17.9], [-1.63, 4.47, 18.36], [-1.55, 6.99, 18.47], [-6.88, 1.05, 36.03], [-8.13, 8.52, 35.41], [-9.37, 1.05, 34.5], [-6.96, 8.52, 33.39], [-5.72, 1.05, 32.52], [-9.22, 8.52, 31.67], [-6.87, 1.05, 30.63], [-0.88, 8.53, 29.76], [-9.14, 1.06, 28.86], [-6.77, 8.53, 27.8], [-8.0, 1.06, 26.9], [-9.25, 8.52, 26.03], [-6.85, 1.06, 24.98], [-8.11, 8.54, 24.16], [-9.36, 1.1, 23.3], [-6.96, 8.39, 22.25], [-5.85, 0.86, 21.18], [-9.11, 8.68, 20.74], [-2.13, 1.05, 36.03], [-3.38, 8.52, 35.41], [-4.62, 1.05, 34.5], [-2.21, 8.52, 33.39], [-0.97, 1.05, 32.52], [-4.48, 8.52, 31.67], [-2.12, 1.05, 30.63], [-5.62, 8.53, 29.76], [-4.39, 1.06, 28.86], [-2.02, 8.53, 27.8], [-3.25, 1.06, 26.9], [-4.5, 8.52, 26.03], [-2.13, 1.06, 24.98], [-3.37, 8.53, 24.13], [-4.61, 1.05, 23.24], [-2.23, 8.69, 22.17], [-1.0, 1.21, 21.27], [-4.54, 8.3, 20.65], [-6.88, 4.04, 36.03], [-8.13, 2.55, 35.41], [-9.37, 4.04, 34.5], [-6.96, 2.55, 33.39], [-5.72, 4.04, 32.52], [-9.22, 2.55, 31.67], [-6.87, 4.04, 30.63], [-0.88, 2.55, 29.76], [-9.14, 4.05, 28.86], [-6.77, 2.55, 27.8], [-8.0, 4.05, 26.9], [-9.25, 2.55, 26.03], [-6.86, 4.04, 24.96], [-8.11, 2.57, 24.11], [-9.36, 4.07, 23.2], [-6.98, 2.41, 22.13], [-5.78, 3.92, 21.24], [-9.26, 2.7, 20.47], [-2.13, 4.04, 36.03], [-3.38, 2.55, 35.41], [-4.62, 4.04, 34.5], [-2.21, 2.55, 33.39], [-0.97, 4.04, 32.52], [-4.48, 2.55, 31.67], [-2.12, 4.04, 30.63], [-5.62, 2.55, 29.76], [-4.39, 4.05, 28.86], [-2.02, 2.55, 27.8], [-3.25, 4.05, 26.9], [-4.5, 2.55, 26.03], [-2.1, 4.03, 24.94], [-3.35, 2.54, 24.08], [-4.61, 4.01, 23.24], [-2.29, 2.71, 22.01], [-1.07, 4.22, 21.06], [-4.69, 2.35, 20.26], [-6.88, 7.03, 36.03], [-8.13, 5.53, 35.41], [-9.37, 7.03, 34.5], [-6.96, 5.54, 33.39], [-5.72, 7.03, 32.52], [-9.22, 5.54, 31.67], [-6.87, 7.03, 30.63], [-0.88, 5.54, 29.76], [-9.14, 7.04, 28.86], [-6.77, 5.54, 27.8], [-8.0, 7.04, 26.9], [-9.25, 5.54, 26.03], [-6.87, 7.01, 25.01], [-8.11, 5.53, 24.11], [-9.35, 7.04, 23.31], [-7.05, 5.38, 22.08], [-5.79, 6.85, 21.38], [-9.38, 5.87, 20.35], [-2.13, 7.03, 36.03], [-3.38, 5.53, 35.41], [-4.62, 7.03, 34.5], [-2.21, 5.54, 33.39], [-0.97, 7.03, 32.52], [-4.48, 5.54, 31.67], [-2.12, 7.03, 30.63], [-5.62, 5.54, 29.76], [-4.39, 7.04, 28.86], [-2.02, 5.54, 27.8], [-3.25, 7.04, 26.9], [-4.5, 5.54, 26.03], [-2.11, 7.04, 24.99], [-3.35, 5.52, 24.13], [-4.6, 6.99, 23.31], [-2.24, 5.67, 22.15], [-1.0, 7.23, 21.38], [-4.49, 5.43, 20.59]], "relaxed_positions_A": [[-6.33, 2.47, 7.17], [-4.75, 0.57, 7.41], [-4.75, 3.08, 7.64], [-4.75, 4.23, 9.19], [-6.33, 2.26, 9.59], [-4.75, 0.31, 9.9], [-4.75, 1.42, 11.37], [-4.75, 3.95, 11.72], [-6.33, 1.98, 12.08], [-6.33, 3.09, 13.53], [-4.75, 1.13, 13.89], [-4.75, 3.66, 14.23], [-6.33, 0.28, 15.73], [-6.33, 2.82, 16.03], [-4.75, 0.83, 16.44], [-4.75, 2.0, 17.84], [-6.35, 0.1, 18.34], [-6.3, 2.58, 18.47], [-7.91, 6.95, 7.17], [-6.33, 5.05, 7.41], [-6.33, 7.56, 7.64], [-6.33, 8.71, 9.19], [-7.91, 6.75, 9.59], [-6.33, 4.79, 9.9], [-6.33, 5.9, 11.37], [-6.33, 8.43, 11.72], [-7.91, 6.46, 12.08], [-7.91, 7.58, 13.53], [-6.33, 5.62, 13.89], [-6.33, 8.14, 14.26], [-7.91, 4.78, 15.71], [-7.91, 7.3, 16.08], [-6.34, 5.37, 16.41], [-6.34, 6.51, 17.94], [-7.87, 4.53, 18.22], [-7.95, 7.04, 18.61], [-3.16, 2.47, 7.17], [-1.58, 0.57, 7.41], [-1.58, 3.08, 7.64], [-1.58, 4.23, 9.19], [-3.16, 2.26, 9.59], [-1.58, 0.31, 9.9], [-1.58, 1.42, 11.37], [-1.58, 3.95, 11.72], [-3.16, 1.98, 12.08], [-3.16, 3.09, 13.53], [-1.59, 1.13, 13.88], [-1.58, 3.66, 14.24], [-3.17, 0.28, 15.71], [-3.16, 2.83, 16.04], [-1.6, 0.88, 16.38], [-1.59, 2.0, 17.84], [-3.13, 0.08, 18.21], [-3.17, 2.54, 18.48], [-4.75, 6.95, 7.17], [-3.16, 5.05, 7.41], [-3.16, 7.56, 7.64], [-3.16, 8.71, 9.19], [-4.75, 6.75, 9.59], [-3.16, 4.79, 9.9], [-3.16, 5.9, 11.37], [-3.16, 8.43, 11.72], [-4.75, 6.46, 12.08], [-4.75, 7.58, 13.53], [-3.16, 5.62, 13.89], [-3.17, 8.14, 14.25], [-4.74, 4.79, 15.68], [-4.74, 7.29, 16.1], [-3.16, 5.34, 16.43], [-3.16, 6.46, 18.02], [-4.78, 4.51, 18.08], [-4.74, 7.03, 18.61], [-9.49, 2.47, 7.17], [-7.91, 0.57, 7.41], [-7.91, 3.08, 7.64], [-7.91, 4.23, 9.19], [-0.0, 2.26, 9.59], [-7.91, 0.31, 9.9], [-7.91, 1.42, 11.37], [-7.91, 3.95, 11.72], [-9.49, 1.98, 12.08], [0.0, 3.09, 13.53], [-7.9, 1.13, 13.88], [-7.91, 3.66, 14.24], [-9.49, 0.3, 15.69], [-9.49, 2.83, 16.03], [-7.89, 0.85, 16.43], [-7.9, 2.02, 17.9], [-0.02, 0.06, 18.11], [-0.01, 2.58, 18.35], [-1.58, 6.95, 7.17], [-9.49, 5.05, 7.41], [-9.49, 7.56, 7.64], [-9.49, 8.71, 9.19], [-1.58, 6.75, 9.59], [-0.0, 4.79, 9.9], [-9.49, 5.9, 11.37], [-9.49, 8.43, 11.72], [-1.58, 6.46, 12.08], [-1.58, 7.58, 13.53], [-0.0, 5.61, 13.9], [-9.49, 8.14, 14.24], [-1.58, 4.77, 15.72], [-1.58, 7.29, 16.05], [0.0, 5.32, 16.44], [-0.0, 6.44, 17.92], [-1.61, 4.49, 18.36], [-1.55, 7.03, 18.52], [-6.86, 1.04, 36.12], [-8.11, 8.51, 35.49], [-9.35, 1.04, 34.58], [-6.94, 8.51, 33.47], [-5.7, 1.04, 32.6], [-9.21, 8.51, 31.76], [-6.85, 1.04, 30.71], [-0.86, 8.52, 29.84], [-9.12, 1.05, 28.94], [-6.75, 8.52, 27.88], [-7.98, 1.05, 26.98], [-9.23, 8.51, 26.11], [-6.86, 1.06, 25.04], [-8.11, 8.52, 24.23], [-9.38, 1.06, 23.36], [-6.96, 8.39, 22.3], [-5.87, 0.85, 21.19], [-9.14, 8.68, 20.76], [-2.11, 1.04, 36.12], [-3.36, 8.51, 35.49], [-4.6, 1.04, 34.58], [-2.2, 8.51, 33.47], [-0.96, 1.04, 32.6], [-4.46, 8.51, 31.76], [-2.11, 1.04, 30.71], [-5.61, 8.52, 29.84], [-4.38, 1.05, 28.94], [-2.0, 8.52, 27.88], [-3.24, 1.05, 26.98], [-4.48, 8.51, 26.11], [-2.13, 1.05, 25.04], [-3.38, 8.52, 24.18], [-4.63, 1.04, 23.31], [-2.27, 8.69, 22.19], [-0.98, 1.21, 21.35], [-4.58, 8.28, 20.67], [-6.86, 4.03, 36.12], [-8.11, 2.54, 35.49], [-9.35, 4.03, 34.58], [-6.94, 2.54, 33.47], [-5.7, 4.03, 32.6], [-9.21, 2.54, 31.76], [-6.85, 4.03, 30.71], [-0.86, 2.54, 29.84], [-9.12, 4.04, 28.94], [-6.75, 2.54, 27.88], [-7.98, 4.04, 26.98], [-9.23, 2.54, 26.11], [-6.87, 4.04, 25.02], [-8.12, 2.55, 24.15], [-9.37, 4.06, 23.29], [-6.94, 2.41, 22.17], [-5.72, 3.93, 21.29], [-9.25, 2.72, 20.53], [-2.11, 4.03, 36.12], [-3.36, 2.54, 35.49], [-4.6, 4.03, 34.58], [-2.2, 2.54, 33.47], [-0.96, 4.03, 32.6], [-4.46, 2.54, 31.76], [-2.11, 4.03, 30.71], [-5.61, 2.54, 29.84], [-4.38, 4.04, 28.94], [-2.0, 2.54, 27.88], [-3.24, 4.04, 26.98], [-4.48, 2.54, 26.11], [-2.11, 4.02, 25.03], [-3.36, 2.53, 24.15], [-4.62, 4.01, 23.31], [-2.25, 2.69, 22.11], [-1.09, 4.22, 21.13], [-4.67, 2.33, 20.29], [-6.86, 7.02, 36.12], [-8.11, 5.52, 35.49], [-9.35, 7.02, 34.58], [-6.94, 5.53, 33.47], [-5.7, 7.02, 32.6], [-9.21, 5.53, 31.76], [-6.85, 7.02, 30.71], [-0.86, 5.53, 29.84], [-9.12, 7.03, 28.94], [-6.75, 5.53, 27.88], [-7.98, 7.03, 26.98], [-9.23, 5.53, 26.11], [-6.86, 7.0, 25.07], [-8.11, 5.52, 24.16], [-9.37, 7.04, 23.36], [-7.05, 5.37, 22.09], [-5.78, 6.84, 21.46], [-9.41, 5.85, 20.4], [-2.11, 7.02, 36.12], [-3.36, 5.52, 35.49], [-4.6, 7.02, 34.58], [-2.2, 5.53, 33.47], [-0.96, 7.02, 32.6], [-4.46, 5.53, 31.76], [-2.11, 7.02, 30.71], [-5.61, 5.53, 29.84], [-4.38, 7.03, 28.94], [-2.0, 5.53, 27.88], [-3.24, 7.03, 26.98], [-4.48, 5.53, 26.11], [-2.11, 7.03, 25.06], [-3.36, 5.51, 24.2], [-4.62, 6.99, 23.38], [-2.22, 5.65, 22.24], [-1.01, 7.21, 21.47], [-4.41, 5.45, 20.65]], "largest_force_eV_per_A": 0.049}, "run_times": ["structure search with the learned potential PET-MAD and D3 (216 atoms): 321 s on 16 vCPUs (AMD EPYC).", "r²SCAN+rVV10 relaxation of a slab in our DFT code, 5 runs (108 to 216 atoms): 62 to 864 s each on 16 vCPUs (Intel Xeon).", "r²SCAN+rVV10 single point of a slab in our DFT code, 2 runs (216 atoms): 165 to 167 s each on 60 vCPUs (Intel Xeon).", "r²SCAN+rVV10 single point of a slab in our DFT code, 3 runs (108 atoms): 130 to 226 s each on 16 vCPUs (Intel Xeon)."]}